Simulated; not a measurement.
{"reaction": "[Ni(H₂O)₆]²⁺ + C₇H₆N₂ ⇌ [Ni(C₇H₆N₂)(H₂O)₅]²⁺ + H₂O", "what": "Binding of C₇H₆N₂, to give Ni(II) with 1 × benzimidazole, at a net charge of +2", "ligand": {"name": "benzimidazole", "as_a_neutral_molecule": "C₇H₆N₂", "SMILES_without_its_movable_protons,_and_with_its_donors_numbered": "c12ccccc1[n-:1]c[n:2]2"}, "about": "An equilibrium in water at 25 °C and infinite dilution, of the sort that decides what wet etches, cleans and polishes dissolve and keep in solution. A complex here has one central atom, and is given in its lowest form found, with whatever number of bound waters that has. Ions and ligands are crossed to fill series, so many of these species would really precipitate, polymerise or react further, or form too slowly to be seen, and none of that is considered.", "series": ["Binding of C₇H₆N₂, to give M(II) with 1 × benzimidazole, at a net charge of +2", "Binding of L, with a charge of 0, to give Ni(II) with 1 × L, at a net charge of +2", "Binding of C₇H₆N₂, to give Ni(II) with n × benzimidazole, at a net charge of +2"], "method": {"solvent": "There are two models of the water, both inside a continuum. The fuller one gives each solute 12 explicit outer waters, beyond any that are bound to its centre. The other has no outer waters. The continuum has no hydrogen bonds, and hydrates small or highly charged ions too weakly, so without outer waters a reaction that neutralises charge is often too favourable by many powers of ten.", "structures": "The learned potential OrbMol-v2, with a cheap continuum and corrections from DFT, searched the number of bound waters, the donors, the protons' places, the shape and the conformation. The lowest forms were then relaxed in B3LYP-D4 by PySCF, in C-PCM water with SMD's radii, with def2-SVP on H to F, def2-TZVP on heavier atoms (less the main groups' f functions), and diffuse functions on N, chalcogens and halogens. They were ranked by their free energy in ωB97M-V, the main method, less 8 kJ/mol for each bound water, which is our estimate of its gain from outer waters. The lowest was given outer waters, as were any close second and any likely form with one or two more bound waters, which may last only among outer ones. The lowest of those was then taken, by that method and the potential's vibrations, or by DFT's own where those were in doubt. It's used in every method. The model with no outer waters uses the form from which that cluster was begun, which needn't be its own lowest. Except under its clusters, a species is described below as it is with no outer waters.", "outer_waters": "The learned potential searched about 250 arrangements of the outer waters on that form, and B3LYP-D4 relaxed the whole of the likeliest cluster in which the solute keeps its protons and ligands. Its vibrations are from one-sided differences of DFT's forces, less the potential's estimate of their anharmonic error. A solute X has the chemical potential of X(H₂O)₁₂, less that of (H₂O)₁₂ at a twelfth of the liquid's concentration. One minimum so stands for the liquid's many arrangements. Bound waters may come off as it relaxes, which leaves more than 12 outer ones, and those further ones are subtracted at water's own chemical potential. The solute's conformation isn't searched again among the waters, so it may keep an inner hydrogen bond that they would really open. A free ligand, or an ion with only water's ligands, usually has the mean of two or three independent searches. Any CCSD(T) value with outer waters is ωB97M-V's, plus what CCSD(T) changes in the reaction without them, in which each proton is for this counted as H₃O⁺ less H₂O. There is none if a species has another form among the waters.", "free_energies": "All methods share the terms for nuclear motion: a rigid rotor with B3LYP-D4's unscaled harmonic vibrations, from differences of its forces, with Grimme's free-rotor entropy for modes under about 100 cm⁻¹. Small imaginary wavenumbers, which waters' nearly free turns often give, count as real. The terms include the spin's multiplicity and the symmetry number, which for a complex and its clusters is that of its donors on the nearest ideal polyhedron, halved if it's chiral and its ligand isn't. A linear complex has the whole molecule's, if that is larger. Other forms, conformers and orbital degeneracy aren't counted. Solutes are at 1 mol/L, and water is the pure liquid.", "energies": "Final energies are single points by PySCF, in the def2-TZVPD basis with density fitting, in SMD's continuum of water at 25 °C, with SMD18's radii for Br and I and at least 2 Å for each metal. Elements past Kr have def2's scalar-relativistic core potentials, and there is no other relativity, no spin–orbit coupling and no counterpoise correction. The second continuum is C-PCM, with 1.2 times the van der Waals radii (1.32 Å for H, and at least 2.4 Å for metals) and no surface tensions. The values in a vacuum are on the same structures. There most ions with two or more negative charges don't bind their last electrons, which only the basis holds in. Open shells are unrestricted. Several fillings of the centre's open shell were tried where its levels lie close.", "water": "With outer waters, a water molecule's chemical potential is the step from (H₂O)₁₂ to (H₂O)₁₃, by the means of about 16 searches of each. Without them, it's that of one molecule in the continuum, at 55.34 mol/L.", "properties": "Charges, spins and Wiberg's bond orders are of ωB97M-V's orbitals in SMD, in intrinsic atomic orbitals that are built on the free atoms' Hartree–Fock orbitals. The frontier levels are that calculation's too, where the lowest empty one is often a diffuse state, and the dipole is about the centre of mass.", "tests": "Of 464 species that were searched again with twice the starts, 13 came out over 14 kJ/mol lower with outer waters, which is 2.5 powers of ten in a constant, and 13 as much higher. The largest fall was 25 kJ/mol. Of 925 searches of outer waters on ions that had several, 1 ended over 25 kJ/mol above their middle one, or the lower of two. Such a stray is left out, but wouldn't be noticed in a complex with a ligand, which nearly always has only one. In 189 reactions with no outer waters, ωB97M-V/def2-QZVPPD was 2.9 kJ/mol from the main method on average (4.2% of their free energies' mean size). In 189 reactions with no outer waters, ωB97M-V by Psi4 was 0.9 kJ/mol from the main method on average (1.3% of their free energies' mean size).", "runs": "The runs below include those on rival forms, whose warnings needn't apply to the forms that are used."}, "results": [{"model": "with 12 outer waters", "equation": "[Ni(H₂O)₆]²⁺ + C₇H₆N₂ ⇌ [Ni(C₇H₆N₂)(H₂O)₅]²⁺ + H₂O", "known_error": "Against 553 binding constants that were measured, or follow from measured constants, ωB97M-V's values with 12 outer waters were 2.5 powers of ten off on average (50% of their mean size), with a mean error of +1.8. The other methods' average misses were: PBE0-D3(BJ) 3.3, r²SCAN-D4 2.9, CCSD(T) 2.5 (on 131). Between like-charged cases that differ only in the ion or the ligand, the 2741 changes were off by 67% of their measured mean size, and 92% of the 1754 of a power of ten or more had the right sign. Within one oxidation state, the 2708 changes were off by 67% of their measured mean size, and 92% of the 1736 of a power of ten or more had the right sign. The check of ωB97M-V, whose marks were 2 powers of ten, 50% and 85%, was missed. For the 270 with a ligand that we class, like this one, as binding by one donor, the mean error was +0.3, with a standard deviation of 1.9. For the 78 with this case's charges, the mean error was +2.4, with a standard deviation of 1.8. For the 43 with this ion, the mean error was +3.4, with a standard deviation of 2.5. Too few have this ligand to give an error for those.", "scatter": "Independent searches of one solute's outer waters scatter by about 6 kJ/mol, which here is a standard deviation of about 1.3 in the value.", "log₁₀ K of binding": {"ωB97M-V": 4.6, "PBE0-D3(BJ)": 4.4, "r²SCAN-D4": 4.4}, "agreement": "The 3 methods agree in sign, and span 0.2, or 4% of ωB97M-V's value. They share the structures and the model of the water, whose errors aren't in that spread."}, {"model": "with no outer waters", "equation": "[Ni(H₂O)₆]²⁺ + C₇H₆N₂ ⇌ [Ni(C₇H₆N₂)(H₂O)₅]²⁺ + H₂O", "known_error": "Against 553 binding constants that were measured, or follow from measured constants, ωB97M-V's values with no outer waters were 9.3 powers of ten off on average (185% of their mean size), with a mean error of +9.3. The other methods' average misses were: PBE0-D3(BJ) 10.0, r²SCAN-D4 10.1, LC-ωPBE-D3(BJ) 10.4, CCSD(T) 9.1 (on 188). Between like-charged cases that differ only in the ion or the ligand, the 2741 changes were off by 121% of their measured mean size, and 93% of the 1754 of a power of ten or more had the right sign. Within one oxidation state, the 2708 changes were off by 120% of their measured mean size, and 93% of the 1736 of a power of ten or more had the right sign. The check of ωB97M-V, whose marks were 2 powers of ten, 50% and 85%, was missed. For the 270 with a ligand that we class, like this one, as binding by one donor, the mean error was +6.9, with a standard deviation of 5.1. For the 78 with this case's charges, the mean error was +4.3, with a standard deviation of 3.5. For the 43 with this ion, the mean error was +9.3, with a standard deviation of 5.4. Too few have this ligand to give an error for those.", "log₁₀ K of binding": {"ωB97M-V": 3.7, "PBE0-D3(BJ)": 4.3, "r²SCAN-D4": 3.9, "LC-ωPBE-D3(BJ)": 5.3}, "agreement": "The 4 methods agree in sign, and span 1.6, or 43% of ωB97M-V's value. They share the structures and the model of the water, whose errors aren't in that spread.", "in_another_continuum": {"ωB97M-V in C-PCM": 4.5}}], "free_energy's_parts_kJ_per_mol": {"ωB97M-V energy in a vacuum": -160.5, "ωB97M-V SMD solvation": 119.4, "B3LYP-D4 nuclear motion, with spin and symmetry": 20.0, "total with no outer waters": -21.0, "ωB97M-V change to the model with outer waters": -5.0, "total with 12 outer waters": -26.0}, "species": [{"species": "[Ni(H₂O)₆]²⁺", "spin": "triplet", "spins_tried": ["triplet"], "ωB97M-V_⟨S²⟩": 2.003, "coordination_number": 6, "shape": "octahedral", "bonds_to_the_centre": [{"donor": "H₂O", "B3LYP-D4_lengths_Å": [2.083, 2.084, 2.085, 2.086, 2.086, 2.088], "ωB97M-V_bond_orders": [0.17, 0.17, 0.17, 0.17, 0.17, 0.16]}], "ωB97M-V_charges_e": {"Ni": 1.42, "H₂O, on average": 0.1}, "ωB97M-V_spin_on_the_centre": 1.78, "most_positive_proton": {"on": "O", "ωB97M-V_charge_e": 0.436, "B3LYP-D4_bond_length_Å": 0.972}, "ωB97M-V_levels_eV": {"highest filled": -11.33, "lowest empty": 0.349}, "ωB97M-V_dipole_D": 3.65, "ωB97M-V_SMD_solvation_energy_kJ_per_mol": -916.6, "B3LYP-D4_zero_point_energy_kJ_per_mol": 390.5, "B3LYP-D4_symmetric_stretch_of_the_bonds_to_the_centre_cm⁻¹": 361, "symmetry_number": 24, "searched": {"relaxations by the learned potential": 264, "constitutions ranked by DFT": 7, "forms that DFT began to relax": 5}, "its_clusters_with_outer_waters": [{"hydrogen_bonds_given_to_the_outer_waters": 12, "hydrogen_bonds_taken_from_them": 6, "ωB97M-V_charge_on_them_e": 0.51, "B3LYP-D4_bonds_to_the_centre_Å": {"H₂O": [2.1, 2.103, 2.104, 2.112, 2.113, 2.114]}, "ωB97M-V_chemical_potential_less_that_with_no_outer_waters_kJ_per_mol": -19.2}, {"hydrogen_bonds_given_to_the_outer_waters": 12, "hydrogen_bonds_taken_from_them": 5, "ωB97M-V_charge_on_them_e": 0.55, "B3LYP-D4_bonds_to_the_centre_Å": {"H₂O": [2.098, 2.099, 2.101, 2.102, 2.119, 2.124]}, "ωB97M-V_chemical_potential_less_that_with_no_outer_waters_kJ_per_mol": -19.9}, {"hydrogen_bonds_given_to_the_outer_waters": 12, "hydrogen_bonds_taken_from_them": 5, "ωB97M-V_charge_on_them_e": 0.56, "B3LYP-D4_bonds_to_the_centre_Å": {"H₂O": [2.079, 2.094, 2.108, 2.108, 2.121, 2.14]}, "ωB97M-V_chemical_potential_less_that_with_no_outer_waters_kJ_per_mol": -19.3}]}, {"species": "C₇H₆N₂", "spin": "singlet", "the_ligands'_movable_protons_are_on": {"ring N": 1}, "most_positive_proton": {"on": "N", "ωB97M-V_charge_e": 0.364, "B3LYP-D4_bond_length_Å": 1.017}, "ωB97M-V_most_negative_donor's_charge_e": -0.49, "ωB97M-V_levels_eV": {"highest filled": -8.645, "lowest empty": 1.216}, "ωB97M-V_dipole_D": 5.38, "ωB97M-V_SMD_solvation_energy_kJ_per_mol": -44.0, "B3LYP-D4_zero_point_energy_kJ_per_mol": 311.4, "symmetry_number": 1, "searched": {"relaxations by the learned potential": 132, "constitutions ranked by DFT": 1, "forms that DFT began to relax": 1}, "its_clusters_with_outer_waters": [{"hydrogen_bonds_given_to_the_outer_waters": 1, "hydrogen_bonds_taken_from_them": 2, "ωB97M-V_charge_on_them_e": -0.07, "ωB97M-V_chemical_potential_less_that_with_no_outer_waters_kJ_per_mol": 14.3}, {"hydrogen_bonds_given_to_the_outer_waters": 1, "hydrogen_bonds_taken_from_them": 1, "ωB97M-V_charge_on_them_e": -0.07, "ωB97M-V_chemical_potential_less_that_with_no_outer_waters_kJ_per_mol": 15.7}, {"hydrogen_bonds_given_to_the_outer_waters": 1, "hydrogen_bonds_taken_from_them": 2, "ωB97M-V_charge_on_them_e": -0.07, "ωB97M-V_chemical_potential_less_that_with_no_outer_waters_kJ_per_mol": 17.4}]}, {"species": "[Ni(C₇H₆N₂)(H₂O)₅]²⁺", "spin": "triplet", "spins_tried": ["triplet"], "ωB97M-V_⟨S²⟩": 2.003, "coordination_number": 6, "shape": "octahedral", "opposite_each_other": ["H₂O and H₂O", "H₂O and H₂O", "H₂O and ring N of C₇H₆N₂"], "bonds_to_the_centre": [{"donor": "ring N of C₇H₆N₂", "B3LYP-D4_lengths_Å": [2.039], "ωB97M-V_bond_orders": [0.25]}, {"donor": "H₂O", "B3LYP-D4_lengths_Å": [2.105, 2.107, 2.108, 2.11, 2.112], "ωB97M-V_bond_orders": [0.16, 0.16, 0.15, 0.15, 0.15]}], "ωB97M-V_charges_e": {"Ni": 1.39, "C₇H₆N₂": 0.15, "H₂O, on average": 0.09}, "ωB97M-V_spin_on_the_centre": 1.77, "the_ligands'_movable_protons_are_on": {"ring N": 1}, "most_positive_proton": {"on": "O", "ωB97M-V_charge_e": 0.434, "B3LYP-D4_bond_length_Å": 0.971}, "ωB97M-V_levels_eV": {"highest filled": -8.992, "lowest empty": 0.444}, "ωB97M-V_dipole_D": 9.22, "ωB97M-V_SMD_solvation_energy_kJ_per_mol": -810.4, "B3LYP-D4_zero_point_energy_kJ_per_mol": 643.3, "symmetry_number": 4, "searched": {"relaxations by the learned potential": 176, "constitutions ranked by DFT": 8, "forms that DFT began to relax": 8}, "B3LYP-D4_harmonic_wavenumbers_cm⁻¹": "26 50 58 67 85 98 124 124 134 142 146 160 165 168 171 190 198 219 229 265 292 293 331 333 345 443 445 446 452 472 483 511 557 577 582 585 595 606 624 635 645 659 768 795 797 885 896 901 976 991 1020 1028 1119 1140 1148 1212 1269 1301 1338 1408 1441 1488 1528 1547 1580 1584 1589 1589 1606 1643 1680 3187 3198 3211 3220 3274 3598 3748 3750 3750 3751 3752 3822 3823 3823 3823 3824", "B3LYP-D4_atoms_Å": "Ni 0.000 0.000 0.000; C 2.602 -3.105 -1.390; C 2.903 -4.150 -2.270; C 1.948 -4.442 -3.242; C 0.738 -3.717 -3.330; C 0.444 -2.677 -2.451; C 1.396 -2.372 -1.467; N 1.401 -1.408 -0.460; C 2.548 -1.554 0.185; N 3.298 -2.552 -0.330; H 3.839 -4.705 -2.196; H 2.139 -5.250 -3.953; H 0.018 -3.979 -4.108; H -0.491 -2.121 -2.523; H 2.872 -0.952 1.032; O -1.438 1.440 0.565; O 0.230 -0.377 2.061; O -1.636 -1.318 -0.159; O 1.432 1.535 0.210; O -0.248 0.626 -1.994; H -2.245 -1.255 0.596; H -2.284 1.374 0.092; H -0.502 -0.018 2.589; H -1.092 0.330 -2.374; H 2.002 1.408 0.986; H 2.042 1.600 -0.543; H 0.278 -1.318 2.297; H 4.214 -2.835 0.011; H -1.131 2.348 0.409; H 0.430 0.296 -2.606; H -1.406 -2.259 -0.220", "its_clusters_with_outer_waters": [{"hydrogen_bonds_given_to_the_outer_waters": 10, "hydrogen_bonds_taken_from_them": 5, "ωB97M-V_charge_on_them_e": 0.4, "B3LYP-D4_bonds_to_the_centre_Å": {"ring N of C₇H₆N₂": [2.061], "H₂O": [2.094, 2.12, 2.122, 2.127, 2.139]}, "ωB97M-V_chemical_potential_less_that_with_no_outer_waters_kJ_per_mol": -17.6}], "the_first_cluster's_B3LYP-D4_atoms_Å": "Ni 0.000 0.000 0.000; C 2.705 -3.076 -1.333; C 3.127 -4.014 -2.281; C 2.351 -4.131 -3.432; C 1.197 -3.338 -3.626; C 0.782 -2.406 -2.678; C 1.551 -2.278 -1.512; N 1.403 -1.457 -0.398; C 2.415 -1.742 0.404; N 3.219 -2.700 -0.105; H 4.020 -4.621 -2.122; H 2.639 -4.851 -4.202; H 0.617 -3.460 -4.544; H -0.108 -1.801 -2.835; H 2.604 -1.273 1.366; O -1.455 1.477 0.473; O -0.146 -0.690 1.999; O -1.580 -1.210 -0.651; O 1.560 1.361 0.536; O 0.244 0.889 -1.911; H -2.425 -1.117 -0.145; H -2.072 1.661 -0.277; H -1.004 -0.432 2.403; H -0.373 0.506 -2.577; H 1.946 1.126 1.417; H 2.262 1.259 -0.144; H -0.085 -1.684 2.068; H 4.051 -3.072 0.347; H -0.999 2.343 0.639; H 1.172 0.765 -2.201; H -1.371 -2.177 -0.600; O -1.236 -3.866 -0.239; H -2.163 -4.055 0.063; H -1.029 -4.503 -0.939; O 0.081 3.683 0.716; H 0.819 3.035 0.722; H 0.162 4.223 1.536; O -3.888 -1.204 0.803; H -3.609 -0.655 1.576; H -4.671 -0.769 0.434; O -2.031 -0.042 -3.144; H -1.997 -0.616 -2.348; H -2.469 0.769 -2.806; O 0.115 -3.352 2.081; H -0.373 -3.797 2.790; H -0.322 -3.643 1.244; O -2.622 0.352 2.626; H -2.914 0.897 3.372; H -2.313 0.971 1.919; O 2.099 0.503 3.052; H 1.904 1.160 3.738; H 1.246 0.037 2.884; O 0.233 5.263 2.976; H 1.123 5.308 3.362; H -0.329 4.946 3.701; O -0.521 3.594 -2.026; H -0.144 2.687 -2.061; H -0.343 3.863 -1.100; O -3.715 -3.971 0.830; H -4.450 -4.339 0.316; H -3.875 -2.998 0.851; O -2.880 2.234 -1.747; H -2.160 2.891 -1.928; H -3.706 2.737 -1.703; O 3.003 0.891 -1.809; H 3.492 0.054 -1.864; H 3.560 1.540 -2.267"}], "run_times": ["a search by a learned potential (OrbMol-v2, with a cheap continuum), with single points by B3LYP-D4 in C-PCM water in PySCF, 3 runs (3 to 19 atoms): 18 to 126 s each on 8 vCPUs (AMD EPYC, Intel Xeon).", "relaxation of the likeliest forms by B3LYP-D4 in C-PCM water, in PySCF (19 atoms): 481 s on 8 vCPUs (AMD EPYC).", "a search by a learned potential (OrbMol-v2, with a cheap continuum), with single points and forces by B3LYP-D4 in C-PCM water in PySCF, 2 runs (19 to 31 atoms): 189 to 934 s each on 8 vCPUs (AMD EPYC, Intel Xeon).", "relaxation of the likeliest forms by B3LYP-D4 in C-PCM water, in PySCF, 2 runs (3 to 15 atoms): 17 to 69 s each on 4 vCPUs (AMD EPYC).", "vibrations by B3LYP-D4 in C-PCM water, in PySCF, 2 runs (3 to 15 atoms): 5 to 430 s each on 4 vCPUs (AMD EPYC).", "def2-TZVPD single points in PySCF, in four functionals in SMD water, and in ωB97M-V also in C-PCM and a vacuum, 6 runs (3 to 19 atoms): 11 to 470 s each on 4 vCPUs (AMD EPYC).", "vibrations by B3LYP-D4 in C-PCM water, in PySCF (19 atoms): 258 s on 16 vCPUs (AMD EPYC).", "a search of outer waters by a learned potential (OrbMol-v2, with a cheap continuum), 7 runs (51 to 67 atoms): 633 to 1,963 s each on 32 vCPUs (AMD EPYC, Intel Xeon).", "relaxation with outer waters by B3LYP-D4 in C-PCM water, in PySCF, 6 runs (51 to 55 atoms): 860 to 1,260 s each on 16 vCPUs (AMD EPYC, Intel Xeon).", "vibrations with outer waters by B3LYP-D4 in C-PCM water, in PySCF, 21 runs (51 to 67 atoms): 1,119 to 4,908 s each on 32 vCPUs (AMD EPYC, Intel Xeon).", "def2-TZVPD single points in PySCF, in three functionals in SMD water, 6 runs (51 to 55 atoms): 798 to 1,486 s each on 16 vCPUs (AMD EPYC, Intel Xeon).", "relaxation of the likeliest forms by B3LYP-D4 in C-PCM water, in PySCF (31 atoms): 2,069 s on 16 vCPUs (Intel Xeon).", "def2-TZVPD single points in PySCF, in four functionals in SMD water, and in ωB97M-V also in C-PCM and a vacuum, 4 runs (31 atoms): 1,098 to 1,993 s each on 8 vCPUs (AMD EPYC, Intel Xeon).", "vibrations by B3LYP-D4 in C-PCM water, in PySCF (31 atoms): 1,144 s on 32 vCPUs (AMD EPYC).", "relaxation with outer waters by B3LYP-D4 in C-PCM water, in PySCF (67 atoms): 2,532 s on 32 vCPUs (Intel Xeon).", "def2-TZVPD single points in PySCF, in three functionals in SMD water (67 atoms): 1,907 s on 32 vCPUs (AMD EPYC)."]}